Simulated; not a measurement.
{"fragment": "SiHCH3", "formula": "SiCH4", "face": "δ-Ni₂Si(100)", "about": "Part of a network of reactions for the thermal atomic layer deposition of Ni2Si on itself. The slab was cut from the crystal at rev-vdW-DF2's lattice (a = 5.016, b = 3.715, c = 7.040 Å), and is 6.9 Å thick, with its lowest 44% of atoms held and Ni outermost. In rev-vdW-DF2 it had the lowest surface energy, by only 1 to 3%, of 57 endings of 9 low-index faces that aren't polar, each in its smallest cell, at chemical potentials midway between those of the film's equilibria with its two neighbouring solids. In rev-vdW-DF2's tests of this slab with Cl, CO and an adatom, a finer k-mesh than the energies' moved an energy of adsorption by up to 0.007 eV (0.5%), a wider cell (where the site was the same) by 0.009 eV (0.7%), and more held layers by 0.07 eV (5.0%), where the percentages are of those energies' mean size. The film is taken to be this form of the crystal, though it may grow in another, or be amorphous.", "method": "Plane-wave PAW DFT. rev-vdW-DF2 made the structures and vibrations, from starts that learned potentials proposed, and r²SCAN+rVV10, optB88-vdW and RPBE are single points on those structures. optB88-vdW is close kin to rev-vdW-DF2, so their agreement shows little, and RPBE has no dispersion, so it binds large fragments too weakly. A star marks what is adsorbed. Each fragment is alone in its cell on a clean face, where a film that grows is crowded and rough. Energies are electronic, with no zero-point energy unless they say so. The slab is Ni48Si24, with its lowest 32 atoms held, in a cell of 1.05 nm² by 25 Å, with a dipole correction. Its k-mesh is 2×2 shifted for structures and 3×3 for energies, which are extrapolated from a Gaussian smearing of 0.2 eV. Each energy had a search for lower electronic states. rev-vdW-DF2's also tested for a magnet, and the other methods have spin only where it found one. Free molecules and solids were relaxed in rev-vdW-DF2 too, in cells and meshes of their own, and each method has one cutoff for them and the slab. Atoms count as bonded within 1.22 times the sum of their covalent radii plus 0.1 Å, and hollows of different stacking aren't told apart. Wavenumbers are with the slab held still, so by the reduced mass the stretch of a bond to one of its atoms is too low, by up to about half where that atom is much the lighter.", "search": "The learned potential PET-MAD relaxed 40 starts, which were made by docking it at random sites. It then tried 16 changes to the lowest. Another learned potential relaxed 96 more starts. DFT relaxed 4 of the proposed structures.", "known_errors": ["Against 9 binding energies of H, O and small molecules on Ru, Rh and Ir, derived from measurements, the mean absolute error was 0.33 eV (29% of the mean size) in rev-vdW-DF2, 0.49 (43%) in r²SCAN+rVV10, 0.33 (29%) in optB88-vdW and 0.29 (25%) in RPBE. In rev-vdW-DF2, all of them were too strong. RPBE's error is mostly that of NH₃ and two alkanes, which it binds too weakly or not at all. In rev-vdW-DF2, 7 differences between them of over 0.2 eV (0.61 on average) were 25% off, and 100% had the right sign. So rev-vdW-DF2 missed our pass mark (0.2 eV and 25%, with differences under 50% off and 85% right in sign). Trends between faces are barely tested. No measured case had a halogen, a precursor or a large ligand, or was on Mo or a compound.", "A random 75 early fragments were searched again, about three times as hard and from another seed. In rev-vdW-DF2 that found a state over 0.1 eV lower (3% of a mean formation energy) in 6 of them, by at most 0.8 eV. The larger ones among them had had about 50 to 65 starts on PET-MAD, where later ones have 112."], "first_starts_that_became_something_else_on_PET-MAD": {"SiCH3* + H*": 1}, "formation_energy_eV": {"reaction": "CH4(g) + SiH4(g) → SiHCH3* + 2 H2(g)", "rev-vdW-DF2": -1.1, "r²SCAN+rVV10": -1.29, "optB88-vdW": -0.92, "RPBE": -0.42, "range": "0.87 eV, 93% of their mean size (0.37 eV without RPBE)", "signs": "agree"}, "in_rev-vdW-DF2": {"bonded": "Si to 3 Ni and 1 Si; H to 1 Ni", "bonds_to_the_slab_Å": {"Si5–Ni(s)": [2.23, 2.25, 2.48], "Si5–Si(s)": [2.86], "H6–Ni(s)": [1.61]}, "own_bonds_Å": {"C1–H2": 1.1, "C1–H3": 1.1, "C1–H4": 1.1, "C1–Si5": 1.89, "Si5–H6": 1.69}, "bader_charge_e": 0.31, "bader_charges_e": {"C1": -0.72, "H2": 0.03, "H3": 0.03, "H4": 0.03, "Si5": 1.42, "H6": -0.49}, "work_function_eV": {"clean": 4.95, "with_it": 4.68}, "d_band_centre_of_the_bonded_atoms_when_clean_eV": -1.52, "largest_move_of_a_slab_atom_Å": 0.23, "wavenumbers_cm-1": "77 81 125 164 227 282 502 675 721 757 1095 1218 1386 1395 1515 2935 3010 3034", "poses_and_their_eV_above_it_on_the_structures_mesh": [["Si to 3 Ni and 1 Si; H to 1 Ni", 0.0], ["Si to 2 Ni and 1 Si; H to 1 Ni", 0.13], ["C to 1 Ni; H to 1 Ni; Si to 3 Ni", 0.35]], "structure_Å": "C1 0.00 0.00 2.48; H2 0.61 -0.84 2.85; H3 -0.96 -0.38 2.09; H4 -0.22 0.68 3.32; Si5 0.90 0.95 1.12; H6 2.51 0.75 1.58; Ni(s) 0.73 0.78 -1.35; Si(s) 2.31 2.47 -0.84; Ni(s) 2.77 0.26 0.07; Ni(s) 0.12 2.73 0.02"}, "run_times": ["a search for a fragment's poses with the learned potential PET-MAD (78 atoms): 192 s on 16 vCPUs (Intel Xeon).", "relaxations with a learned potential, and not DFT (78 atoms): 6 s on one shared H100.", "rev-vdW-DF2 relaxation of a slab, 5 runs (72 to 78 atoms): 23 to 164 s each on 16 vCPUs (AMD EPYC, Intel Xeon).", "rev-vdW-DF2 single point on a slab, with a search for lower electronic states, 3 runs (72 to 78 atoms): 17 to 387 s each on 16 vCPUs (AMD EPYC, Intel Xeon).", "r²SCAN+rVV10 single point on a slab, with a search for lower electronic states, 2 runs (72 to 78 atoms): 100 to 235 s each on 16 vCPUs (AMD EPYC, Intel Xeon).", "optB88-vdW single point on a slab, with a search for lower electronic states, 2 runs (72 to 78 atoms): 37 to 42 s each on 16 vCPUs (AMD EPYC).", "RPBE single point on a slab, with a search for lower electronic states, 2 runs (72 to 78 atoms): 30 to 35 s each on 16 vCPUs (AMD EPYC).", "rev-vdW-DF2 force constants of an adsorbate by finite differences in the DFT code (78 atoms): 425 s on 16 vCPUs (AMD EPYC)."]}